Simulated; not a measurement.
{"fragment": "Si2Cl6", "formula": "Si2Cl6", "covered_by": "PF3*, 4 in the cell, or 3.4 a nm²", "face": "CoSi(100)", "about": "Part of a network of reactions for the thermal atomic layer deposition of CoSi on itself. The slab was cut from the crystal at rev-vdW-DF2's lattice (a = 4.419 Å), and is 7.5 Å thick, with its lowest 50% of atoms held and Co and Si outermost. In rev-vdW-DF2 it had the lowest surface energy, by only 1 to 3%, of 29 endings of 6 low-index faces that aren't polar, each in its smallest cell, at chemical potentials midway between those of the film's equilibria with its two neighbouring solids. In rev-vdW-DF2's tests of this slab with Cl, CO and an adatom, a finer k-mesh than the energies' moved an energy of adsorption by up to 0.008 eV (0.5%), a wider cell (where the site was the same) by 0.005 eV (0.3%), and more held layers by 0.01 eV (0.7%), where the percentages are of those energies' mean size. The clean slab has no moment in rev-vdW-DF2, but r²SCAN+rVV10 has a magnetic state that is 20 meV an atom lower, which isn't used.", "method": "Plane-wave PAW DFT in our DFT code. rev-vdW-DF2 made the structures and vibrations, from starts that learned potentials proposed, and r²SCAN+rVV10, optB88-vdW and RPBE are single points on those structures. optB88-vdW is close kin to rev-vdW-DF2, so their agreement shows little. RPBE has no dispersion, so it binds large fragments too weakly, to the slab and to each other. A star marks what is adsorbed. Energies are electronic, with no zero-point energy unless they say so. PET-MAD ran with D3 dispersion. The slab is Co48Si48, with its lowest 48 atoms held, in a cell of 1.17 nm² by 30 Å, with a dipole correction. Its k-mesh is 2×2 shifted for structures and 3×3 for energies, which are extrapolated from a Gaussian smearing of 0.2 eV. Each energy had a search for lower electronic states. rev-vdW-DF2's also tested for a magnet, and the other methods have spin only where it found one. In a bond or a structure the slab's atoms are marked (s) and the layer's (l), and z is from the slab's highest atom under the layer alone. Atoms count as bonded within 1.22 times the sum of their covalent radii plus 0.1 Å, and hollows of different stacking aren't told apart. Wavenumbers are with the slab held still, so by the reduced mass the stretch of a bond to one of its atoms is too low, by up to about half where that atom is much the lighter. The layer is held still too, so the stretch of a heavy atom's bond to one of its light atoms can be several times too low. The layer's copies are spectators, and whatever the equation names is added to them. Every structure has that same count, which stay whole on the slab but are arranged anew, and its energy is taken against the layer alone, as its own search arranged it, which needn't be the lowest way. What is added can squeeze the spectators into the rest of a small cell, which can cost more than on a wide face at this coverage. Only a metal atom that is added, bare or in a complex, may bond to spectators, and not if one of its ligands is their like. Any other bond to one counts as another species, and so as another step. Whether such a layer would form, or last at a process's temperature, isn't tested here.", "the_layer_alone_in_rev-vdW-DF2": {"copies_by_their_bonds": {"P to 1 Co": 4}}, "known_errors": ["Against 9 binding energies of H, O and small molecules on Ru, Rh and Ir, derived from measurements, the mean absolute error was 0.33 eV (29% of the mean size) in rev-vdW-DF2, 0.49 (43%) in r²SCAN+rVV10, 0.33 (29%) in optB88-vdW and 0.29 (25%) in RPBE. In rev-vdW-DF2, all of them were too strong. RPBE's error is mostly that of NH₃ and two alkanes, which it binds too weakly or not at all. In rev-vdW-DF2, 7 differences between them of over 0.2 eV (0.61 on average) were 25% off, and 100% had the right sign. So rev-vdW-DF2 missed our pass mark (0.2 eV and 25%, with differences under 50% off and 85% right in sign). Trends between faces are barely tested. No measured case had a halogen, a precursor or a large ligand, or was on Mo or a compound.", "That check is of clean faces. Among spectators only two values were checked, water's binding among O on Ru and CO's barrier to burning among O on Rh (with 0.44 of a layer, against the measured 0.5), and the mean absolute error was 0.18 eV (20% of the mean size) in rev-vdW-DF2, 0.33 (37%) in r²SCAN+rVV10, 0.18 (21%) in optB88-vdW and 0.27 (30%) in RPBE. These are too few for a pass.", "A lower arrangement may exist. A fragment that is no step's reactant has seldom had such a start.", "Of 161 random states and tops on covered faces, a search twice as long from another seed found one lower by over 0.1 eV for 29 (18%), by 1.12 eV at most, and only a higher one for 25. It found one for 1 of the 2 that had none.", "In 14 random cases with no spin in the narrower cells, VASP's r²SCAN+rVV10 gave the saddles' heights over their two ends within 0.008 eV of this program's on average (1.0% of their mean size), and 0.04 eV at worst."], "search": "The learned potential PET-MAD relaxed 56 starts, and then 48 changes to the lowest. The starts brought the free molecule down onto the layer or into a hole in it, or took its poses from the clean face, so a lower form may lie behind a barrier. Some were set aside, as a spectator rose out of contact with the slab (16 starts); it broke up (2 starts). Another learned potential relaxed the lowest again. DFT relaxed 7 of the proposed structures. The given state is from one that was taken from the path of a step.", "reaction": "Si2Cl6(g) → Si2Cl6*", "its_energy_eV": {"covered": {"rev-vdW-DF2": -1.05, "r²SCAN+rVV10": -1.22, "optB88-vdW": -1.25, "RPBE": 1.14, "range": "2.39 eV, 205% of their mean size (0.20 eV without RPBE)", "signs": "differ, but only by RPBE's"}, "clean": {"rev-vdW-DF2": -1.74, "r²SCAN+rVV10": -1.86, "optB88-vdW": -1.77, "RPBE": 0.14}}, "rise_from_the_clean_face_eV": {"rev-vdW-DF2": 0.69, "r²SCAN+rVV10": 0.64, "optB88-vdW": 0.52, "RPBE": 0.99, "range": "0.47 eV, 66% of their mean size (0.17 eV without RPBE)", "signs": "agree"}, "entrance": "PET-MAD pressed the molecule through the layer onto the slab and lifted it off in several ways, and DFT relaxed only the highest point of the lowest one or two, with the height of its centre held and springs that keep its bonds from stretching far, which can raise it. A point whose layer then moved by over 0.8 Å is passed over, so the easiest way in may be lower. It lay 4.7 Å from the slab, and at -0.27 eV against the free molecule in rev-vdW-DF2. So no clear barrier over the gas was seen, but the potential may hide one further in. The layer moved by up to 0.6 Å in that relaxation, so a point further in may lie higher.", "in_rev-vdW-DF2": {"bonded": "Si to 1 Si; Cl to 1 Co (×2)", "bonded_on_the_clean_face": "Cl to 1 Co (×3); Si to 1 Co", "bonds_to_the_slab_Å": {"Si5–Si(s)": [2.44], "Cl7–Co(s)": [2.25], "Cl8–Co(s)": [2.27]}, "own_bonds_Å": {"Cl1–Si2": 2.05, "Si2–Cl3": 2.06, "Si2–Cl4": 2.05, "Si2–Si5": 2.4, "Si5–Cl6": 2.13, "Si5–Cl7": 2.4, "Si5–Cl8": 2.36}, "bader_charge_e": -0.6, "bader_charges_e": {"Cl1": -0.71, "Si2": 2.11, "Cl3": -0.71, "Cl4": -0.71, "Si5": 1.24, "Cl6": -0.7, "Cl7": -0.55, "Cl8": -0.57}, "work_function_eV": {"the_layer_alone": 5.47, "with_it": 5.83}, "wavenumbers_cm-1": "24 29 38 78 82 89 95 106 132 134 165 179 186 190 209 220 237 251 264 381 434 528 559 560", "to_the_nearest_spectators_Å": ["Cl8–F(l) 3.09", "Si5–F(l) 3.21", "Cl6–P(l) 3.56"], "structure_Å": "Cl1 0.00 0.00 5.39; Si2 1.43 1.34 4.79; Cl3 0.95 3.17 5.59; Cl4 3.23 0.72 5.56; Si5 1.70 1.65 2.42; Cl6 3.24 3.12 2.60; Cl7 3.39 -0.05 2.19; Cl8 0.08 3.35 2.20; Si(s) 1.23 1.15 0.09; Co(s) 3.41 0.01 -0.06; Co(s) 0.14 3.29 -0.07; F(l) -1.67 0.87 2.79; F(l) 0.38 -1.28 2.56; P(l) 3.23 6.63 2.05"}, "doubts": ["Some of these results are doubtful; see the notes after them."], "notes_on_the_results": {"doubts": ["In rev-vdW-DF2 2 of 5 starts of Si2Cl6* on the clean face didn't stay as they were. The lowest of those became SiCl2SiCl3* + Cl*, 0.03 eV above the given state, which may be short-lived."]}, "run_times": ["a search for a fragment's layers with the learned potential PET-MAD (132 atoms): 3,594 s on 16 vCPUs (AMD EPYC).", "anneals by molecular dynamics, and relaxations with a learned potential, and not DFT (112 atoms): 100 s on one shared H100.", "relaxations with a learned potential, and not DFT, 2 runs (112 to 120 atoms): 2 s each on one shared H100.", "rev-vdW-DF2 relaxation of a slab in our DFT code, 11 runs (112 to 120 atoms): 45 to 643 s each on 16 vCPUs (AMD EPYC, Intel Xeon).", "rev-vdW-DF2 single point on a slab in our DFT code, with a search for lower electronic states, 5 runs (112 to 120 atoms): 27 to 834 s each on 16 vCPUs (AMD EPYC).", "a search for a fragment's poses with the learned potential PET-MAD (104 atoms): 1,308 s on 16 vCPUs (AMD EPYC).", "a search for a fragment's poses among spectators with the learned potential PET-MAD (120 atoms): 1,300 s on 16 vCPUs (AMD EPYC).", "r²SCAN+rVV10 single point on a slab in our DFT code, with a search for lower electronic states, 3 runs (112 to 120 atoms): 197 to 639 s each on 16 vCPUs (AMD EPYC, Intel Xeon).", "optB88-vdW single point on a slab in our DFT code, with a search for lower electronic states, 3 runs (112 to 120 atoms): 69 to 152 s each on 16 vCPUs (AMD EPYC, Intel Xeon).", "RPBE single point on a slab in our DFT code, with a search for lower electronic states, 3 runs (112 to 120 atoms): 65 to 96 s each on 16 vCPUs (AMD EPYC, Intel Xeon).", "rev-vdW-DF2 force constants of an adsorbate by finite differences in our DFT code, 2 runs (120 atoms): 469 to 1,642 s each on 16 vCPUs (AMD EPYC, Intel Xeon).", "rev-vdW-DF2 relaxation with a molecule's height held in our DFT code, with the learned potential PET-MAD choosing the steps, 2 runs (120 atoms): 106 to 241 s each on 16 vCPUs (AMD EPYC)."]}